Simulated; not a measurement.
{"formula": "W3MoSe4S4", "space_group": "P3m1", "property": "band gap under pressure", "method": {"name": "r²SCAN+rVV10, from cells of slightly less and more volume with the shape and atoms relaxed, at 0 K", "program": "dft", "known_error": "In our tests of r²SCAN on nine mostly stiff crystals without moments, the gap's dE/d ln V was on average 1.0 eV from the measured one and its dE/dP 7 meV per GPa, though a soft crystal's error per GPa can be many times that."}, "notes": ["Its molecules, chains or layers are only weakly bound to one another, so the modulus, and any slope per GPa, is rough.", "The slopes leave out spin–orbit coupling, which can change them.", "The remaining notes are on the crystal's structure and ground state.", "With spin–orbit coupling a gap in r²SCAN+rVV10 is usually too narrow, so it needn't be nearer the real one than the gap without."], "caution": "Some of these results are doubtful; see the notes after them.", "structure": {"cell": {"a": 3.232, "c": 25.643}, "sites": [["W", "1a", 0, 0, 0], ["W", "1a", 0, 0, 0.4918], ["W", "1b", "1/3", "2/3", 0.2501], ["Mo", "1b", "1/3", "2/3", 0.7416], ["Se", "1a", 0, 0, 0.6759], ["Se", "1a", 0, 0, 0.8072], ["Se", "1b", "1/3", "2/3", 0.0659], ["Se", "1b", "1/3", "2/3", 0.9341], ["S", "1a", 0, 0, 0.1899], ["S", "1a", 0, 0, 0.3102], ["S", "1b", "1/3", "2/3", 0.4316], ["S", "1b", "1/3", "2/3", 0.5519]], "relaxed_in": "r²SCAN+rVV10", "starting_structure": "a calculated one from the Alexandria database"}, "values": {"gap_slope_with_pressure_meV_per_GPa": -19.6, "gap_slope_with_log_volume_eV": 0.79, "least_direct_gap_slope_with_log_volume_eV": -1.7, "hydrostatic_bulk_modulus_GPa": 40.2}, "ground_state": {"method": "r²SCAN+rVV10", "program": "dft", "energy_above_hull_meV_per_atom": 14, "band_gap_eV": 0.87, "band_gap_with_spin_orbit_eV": 0.74, "magnetic_order": "none"}, "notes_on_the_results": {"notes": ["With 2% less and more volume (steps of 0.02 in ln V), and the shape and atoms relaxed, the pressure changes by +0.92 and −0.69 GPa, which is a bulk modulus of 40.2 GPa. Each 1% of volume changes a by 0.12% and c by 0.77%.", "The r²SCAN+rVV10 gap changes by −20 meV when squeezed and by +12 meV when stretched, so dE/d ln V is 0.79 eV and dE/dP is −19.6 meV per GPa. The two sides differ, so that slope is rough.", "The least direct gap changes by +33 meV when squeezed and by −34 meV when stretched, so its dE/d ln V is −1.70 eV and its dE/dP is 42.2 meV per GPa.", "A slope of under 1 eV in the volume is within the method's error, so even its sign is unsure.", "The remaining notes are on the crystal's structure and ground state.", "The crystal's relaxation moved far from the starting structure.", "At its size, the gap in r²SCAN+rVV10 is typically 20 to 40% too narrow, by our tests, and can be under half the real one."]}, "run_times": {"this_property": ["r²SCAN+rVV10 relaxation in a fixed cell, 7 runs (12 atoms, 225 k-points): from 13 s (2 steps) to 18 s (4 steps) on 16 vCPUs (AMD EPYC), summing to 1.8 min.", "r²SCAN+rVV10 single point with band energies, 3 runs (12 atoms, 144 k-points, bands at 27 k-points): 21 to 26 s each on 4 vCPUs (AMD EPYC), summing to 70 s.", "Together these used 33 vCPU-minutes."]}}